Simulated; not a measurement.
{"formula": "LaFeO3", "space_group": "P4mm", "property": "relaxed structure and formation energy", "method": {"name": "r²SCAN+U (U = 2.5 eV on Fe)", "program": "dft", "known_error": "On oxides and halides with a U in our tests, it missed measured formation enthalpies by 0.03 eV per atom and volumes by 1% on average. Its competing phases and elements may have used any of our builds. Put on one zero, their energies agreed within 0.13 meV per atom in nine of ten, but about one magnetic run in fifty ended in another state."}, "notes": ["A learned potential took the relaxation's first steps, and DFT finished it. No distortion of lower symmetry was looked for, except any that an order of spins or orbitals brings, so the crystal may be unstable against one.", "The hull is built from a list of measured and predicted phases of these elements, in the same method. Most of those were relaxed by a learned potential and then loosely by DFT, which in a few left the potential's cell as it was.", "The energies of the metals with a U, and of O₂, F₂ and Cl₂, each have a shift that is fitted to measured formation enthalpies.", "A label such as O1 counts that element's sites, in the structure's order.", "The formation energy is relative to double hcp La, Fe's fitted energy and O₂'s fitted energy.", "Its gap is called direct or indirect in the zone of the magnetic cell, which is twice as large as the crystal's primitive cell and folds its bands.", "In our tests on oxides, the gap in r²SCAN with a U missed measured ones by 0.5 eV on average, and was about as often too wide as too narrow.", "r²SCAN+U can choose the wrong magnetic order, or give one to a crystal that really has none."], "caution": "Some of these results are doubtful; see the notes after them.", "structure": {"cell": {"a": 3.918, "c": 3.948}, "sites": [["La", "1a", 0, 0, 0], ["Fe", "1b", 0.5, 0.5, 0.4708], ["O", "1b", 0.5, 0.5, 0.9615], ["O", "2c", 0.5, 0, 0.4462]], "relaxed_in": "r²SCAN+U (U = 2.5 eV on Fe)", "before_relaxation": {"source": "a calculated one from the Open Quantum Materials Database", "space_group": "P4mm", "cell": {"a": 3.816, "c": 4.463}, "sites": [["La", "1a", 0, 0, 0], ["Fe", "1b", 0.5, 0.5, 0.4468], ["O", "1b", 0.5, 0.5, 0.8663], ["O", "2c", 0.5, 0, 0.3386]]}}, "values": {"formation_energy_eV_per_atom": -2.779, "energy_above_hull_meV_per_atom": 69, "band_gap_eV": 2.7, "gap_is_direct": false, "least_direct_gap_eV": 2.82, "density_g_per_cm3": 6.65, "volume_Å3_per_atom": 12.12, "magnetic_order": "antiferromagnetic", "kind_of_order_is_decided_in_this_method": true, "net_moment_μB_per_formula_unit": 0.0, "dimensions_of_bonding": 3, "is_polar": true, "nearest_neighbours_Å": {"Fe–O": 1.94, "La–O": 2.63}, "neighbours": {"La": "12 O (4 at 2.63, 4 at 2.77 and 4 at 2.94 Å) [LaO₁₂ cuboctahedron]", "Fe": "6 O (1 at 1.94, 4 at 1.96 and 1 at 2.01 Å) [FeO₆ octahedron]", "O1": "2 Fe at 1.94 and 2.01 Å (180° apart) and 4 La at 2.77 Å", "O2": "2 Fe at 1.96 Å (174° apart) and 4 La (2 at 2.63 and 2 at 2.94 Å)"}, "shortest_distances_of_other_pairs_Å": {"La–Fe": 3.34, "La–La": 3.92, "Fe–Fe": 3.92}, "lowest_mixture_of_other_formulas": [{"formula": "La3FeO6", "space_group": "Cmc2_1", "share_of_atoms": 0.667, "formation_energy_eV_per_atom": -3.3, "structure_is_from": "the Materials Project"}, {"formula": "Fe2O3", "space_group": "R-3c", "share_of_atoms": 0.333, "formation_energy_eV_per_atom": -1.703, "structure_is_from": "the Materials Project"}], "energy_above_that_mixture_meV_per_atom": -11}, "measured": ["Measured on LaFeO3 (orthorhombic perovskite, Pbnm, Pnma): density 6.705 g/cm³ (powder, XRD Rietveld refinement).", "Measured on LaFeO3 (Pnma): formation enthalpy -1351 kJ/mol (compiled experimental thermochemistry).", "Measured on LaFeO3 (Pnma): formation enthalpy -1374 kJ/mol (298 K).", "Measured on LaFeO3 (orthorhombic perovskite, Pnma): saturation moment per atom 0.0088 μB (single crystal, in a saturating field, weak ferromagnetic moment of canted antiferromagnet, bulk).", "Measured on LaFeO3 (orthorhombic perovskite, Pnma): saturation moment per atom 0.0088 μB (single crystal, in a saturating field, weak ferromagnetic moment of canted antiferromagnet).", "Measured on LaFeO3 (Pnma): volume 12.10 Å³/atom (50 K, diffraction).", "Measured on LaFeO3 (Pnma): volume 12.14 Å³/atom (275 K, diffraction).", "Measured on LaFeO3 (Pnma): volume 12.11 Å³/atom (diffraction)."], "notes_on_the_results": {"notes": ["The crystal's relaxation moved far from the starting structure.", "Through its 12 O, La shares faces with 6 La and 8 Fe, and corners with 12 La. Through its 6 O, Fe shares faces with 8 La, and corners with 6 Fe (Fe–O–Fe 174 to 180°).", "The crystal lies 69 meV per atom above another structure of this formula, a measured one (COD 1561805) in space group Pnma. That structure has a formation energy of −2.848 eV per atom and 12.2 Å³ per atom, and is listed with 20 atoms in its primitive cell. On its own mesh of k-points, that structure's gap is 2.8 eV in r²SCAN+U (a full calculation may find another magnetic order, and a gap that differs by about 1 eV).", "Occupations of the d shells' natural orbitals, out of 1 for each spin, with U = 2.5 eV on Fe: Fe, majority 1.00 × 3, 0.98 × 2 and minority 0.29 × 2, 0.10 × 2, 0.09."]}, "run_times": {"relaxation_and_ground_state": ["The learned potential PET-OMat, first guess at the structure, which DFT may not use (5 atoms): 7 s on 4 vCPUs (Intel Xeon).", "r²SCAN+U single point, 17 runs (spin-polarised): from 5 s (5 atoms, 150 k-points) to 21 s (5 atoms, 588 k-points) on 4 vCPUs (Intel Xeon), summing to 3.0 min.", "r²SCAN+U relaxation, 4 runs (spin-polarised): from 8 s (10 atoms, 75 k-points, 2 steps) to 28 s (10 atoms, 75 k-points, 6 steps) on 4 vCPUs (Intel Xeon), summing to 67 s.", "r²SCAN+U relaxation (10 atoms, 7×7×7 k-mesh, spin-polarised, 2 steps): 10 s on 16 vCPUs (Intel Xeon).", "r²SCAN+U single point (5 atoms, 192 k-points, light settings): 8 s on 4 vCPUs (Intel Xeon).", "r²SCAN+U single point with band energies, 2 runs (10 atoms, 7×7×7 k-mesh, bands at 63 k-points, spin-polarised): 5 to 15 s each on 16 vCPUs.", "r²SCAN+U single point with band energies, 4 runs (10 atoms, 7×7×7 k-mesh, bands at 15 k-points, spin-polarised): 16 to 30 s each on 4 vCPUs (Intel Xeon), summing to 82 s.", "Together these used 31 vCPU-minutes."]}}